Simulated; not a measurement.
{"formula": "ScZnIn2", "space_group": "P4/mmm", "property": "core-level shift in X-ray photoemission", "of": {"line": "Zn 2p", "reference": "zinc, in space group 194"}, "method": {"name": "r²SCAN without spin–orbit coupling, with a core electron lifted to the Fermi level on one atom in a supercell of 32 atoms, and the valence electrons relaxed (ΔSCF). Our own script subtracts the reference crystal's result", "program": "VASP 6.6.1", "known_error": "In our tests on 43 lines of metals it missed the measured shifts by 0.3 eV on average, and Pd's and Pt's in intermetallics were about 0.6 too high."}, "notes": ["A positive shift is a higher binding energy than the reference's. The initial-state part is from the level's depth in the ground state, and the screening part is positive where the hole is screened less well than in the reference. Satellites, vibrations and surfaces are left out.", "The level's depth is from the crystal's own cell, and the screening part from two runs of the supercell with the same settings, with the hole and without. There the hole's atom is a species of its own, and the others may have softer PAW files.", "The reference was calculated at its measured structure."], "structure": {"cell": {"a": 4.347, "c": 4.287}, "sites": [["Sc", "1a", 0, 0, 0], ["Zn", "1c", 0.5, 0.5, 0], ["In", "2e", 0, 0.5, 0.5]], "relaxed_in": "r²SCAN", "starting_structure": "a calculated one from the Alexandria database"}, "values": {"binding_energy_from_the_fermi_level_eV": 1021.56, "binding_energy_shift_eV": -0.24, "initial_state_part_eV": -0.33, "screening_part_eV": 0.09, "counted_from": "the Fermi level", "reference_counted_from": "the Fermi level"}, "ground_state": {"method": "r²SCAN", "program": "our DFT code", "energy_above_hull_meV_per_atom": 0, "magnetic_order": "none"}, "repeats": [{"of": "a core-hole calculation", "report": ["Binding energies of Zn 2p3/2 by our DFT code in r²SCAN, with a hole in the same supercell and on the same scale: Zn 1021.57 eV. Their zero is corrected by VASP's finer mesh of k-points, so this doesn't check where that lies. Less VASP's initial-state estimate, they leave a mean screening shift of +0.09 eV. Whether the crystal is treated as a metal is taken from VASP.", "The second screening shift is our DFT code's whole shift less VASP's initial-state estimate, so it includes any difference between the codes' ground-state levels."], "run_times": {"this_calculation": ["Our DFT code, r²SCAN ΔSCF core-level binding energy from a ground state and a core-hole run, 2 runs: 43 s (32 atoms, 36 k-points) and 45 s (36 atoms, 4×4×4 k-mesh) on 16 vCPUs."]}}], "run_times": {"this_property": ["Its runs, timed or not, include those on its reference."]}}